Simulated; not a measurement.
{"formula": "YMgIn", "space_group": "P-62m", "property": "phonon spectrum", "method": {"name": "harmonic phonons by finite displacements in r²SCAN", "program": "The DFT code for the forces and phonopy 4.13 for the interpolation, with our own scripts for the force constants and sums", "known_error": "In our tests on crystals that r²SCAN makes metals without moments, the entropy at 298 K was typically 2% from the measured one and at worst 13% too low (13 crystals), the highest optical frequency at Γ, without any longitudinal shift, typically 4% and at worst 14% (14), and the zone's boundary wasn't tested."}, "notes": ["The force constants are from frozen waves at 6 distinct wavevectors, on a superlattice that is at least 15 Å across.", "The electrons are smeared by 0.15 eV, which weakens any anomaly that comes from the Fermi surface.", "The sums over the modes are given whether or not the crystal survives to each temperature, and leave out anharmonicity, thermal expansion and the electrons' part.", "The k-points can move a metal's low modes far: in our tests a denser mesh raised one by half in one metal, and made a large imaginary one real in another.", "An instability that the Fermi surface causes between the calculated wavevectors could be missed, as could a weak one to a uniform strain.", "The Debye temperature is that of a Debye spectrum with the same mean frequency, and can lie far from the usual one, which rests on the sound waves.", "The dispersion's lines are in the reciprocal axes of the conventional cell, and run from Γ up to the wave that doubles the primitive cell. A point with * is interpolated, which is least sure for the lowest branches, and can make a real mode imaginary."], "structure": {"cell": {"a": 7.523, "c": 4.666}, "sites": [["Y", "3f", 0.4341, 0, 0], ["Mg", "3g", 0.7587, 0, 0.5], ["In", "1a", 0, 0, 0], ["In", "2d", "1/3", "2/3", 0.5]], "relaxed_in": "r²SCAN", "starting_structure": "a calculated one from the Materials Project"}, "values": {"has_imaginary_modes": false, "highest_frequency_cm-1": 285, "optical_frequencies_at_gamma_cm-1": [94, 95, 95, 97, 106, 106, 110, 122, 122, 125, 125, 139, 139, 140, 149, 189, 202, 202, 210, 210, 229, 247, 247, 277], "frequencies_at_zone_boundary_cm-1": {"L": [46, 70, 83, 89, 91, 94, 96, 98, 107, 109, 114, 120, 121, 127, 130, 140, 141, 150, 196, 206, 212, 213, 215, 226, 240, 242, 285], "M": [53, 65, 71, 77, 80, 85, 94, 99, 113, 114, 117, 123, 127, 133, 135, 137, 139, 146, 198, 202, 203, 206, 206, 228, 245, 246, 284], "A": [81, 81, 81, 81, 93, 100, 100, 104, 104, 104, 118, 118, 120, 127, 133, 133, 139, 154, 185, 208, 208, 217, 218, 218, 246, 246, 281]}, "dispersion_cm-1": {"(ζ, 0, 0)": {"ζ = 0": [0, 0, 0, 94, 95, 95, 97, 107, 107, 110, 122, 122, 125, 125, 139, 139, 140, 149, 189, 202, 202, 210, 210, 229, 247, 247, 277], "ζ = 1/4*": [34, 41, 54, 81, 87, 92, 99, 100, 110, 112, 122, 122, 126, 130, 135, 138, 143, 145, 194, 202, 203, 207, 208, 228, 246, 246, 281], "ζ = 1/2": [53, 65, 71, 77, 80, 85, 94, 99, 113, 114, 117, 123, 127, 133, 135, 137, 139, 146, 198, 202, 203, 206, 206, 228, 245, 246, 284]}, "(ζ, ζ, 0)": {"ζ = 0": [0, 0, 0, 94, 95, 95, 97, 107, 107, 110, 122, 122, 125, 125, 139, 139, 140, 149, 189, 202, 202, 210, 210, 229, 247, 247, 277], "ζ = 1/3*": [62, 62, 65, 79, 79, 85, 99, 99, 111, 117, 117, 125, 126, 129, 138, 138, 142, 142, 200, 203, 203, 205, 205, 228, 245, 245, 285], "ζ = 1/2": [53, 65, 71, 77, 80, 85, 94, 99, 113, 114, 117, 123, 127, 133, 135, 137, 139, 146, 198, 202, 203, 206, 206, 228, 245, 246, 284]}, "(0, 0, ζ)": {"ζ = 0": [0, 0, 0, 94, 95, 95, 97, 107, 107, 110, 122, 122, 125, 125, 139, 139, 140, 149, 189, 202, 202, 210, 210, 229, 247, 247, 277], "ζ = 1/4": [56, 56, 75, 92, 92, 97, 97, 103, 106, 110, 116, 116, 126, 126, 134, 134, 146, 152, 187, 209, 209, 211, 211, 223, 247, 247, 278], "ζ = 1/2": [81, 81, 81, 81, 93, 100, 100, 104, 104, 104, 118, 118, 120, 127, 133, 133, 139, 154, 185, 208, 208, 217, 218, 218, 246, 246, 281]}}, "density_of_states": {"bin_width_cm-1": 20, "percent_of_modes": [0, 1, 4, 7, 14, 16, 18, 8, 0, 4, 15, 4, 7, 0, 3]}, "mean_frequency_cm-1": 146, "mean_frequency_by_element_cm-1": {"Y": 118, "Mg": 213, "In": 108}, "debye_temperature_of_the_mean_frequency_K": 280, "widest_gap_cm-1": 31, "branch_groups": [{"branches": 18, "range_cm-1": [0, 154], "kinetic_energy_percent": {"Y": 48, "In": 46}}, {"branches": 6, "range_cm-1": [185, 229], "kinetic_energy_percent": {"Mg": 87}}, {"branches": 2, "range_cm-1": [240, 247], "kinetic_energy_percent": {"Mg": 93}}, {"branches": 1, "range_cm-1": [277, 285], "kinetic_energy_percent": {"Mg": 95}}], "zero_point_energy_meV_per_atom": 27.2, "vibrational_free_energy_meV_per_atom": {"50 K": 27, "100 K": 22, "200 K": 0, "298 K": -32, "600 K": -177, "1000 K": -427}, "vibrational_entropy_J_per_K_mol_atoms": {"50 K": 4.2, "100 K": 13.3, "200 K": 27.4, "298 K": 36.6, "600 K": 53.6, "1000 K": 66.3}, "isochoric_heat_capacity_J_per_K_mol_atoms": {"50 K": 8.8, "100 K": 17.3, "200 K": 22.5, "298 K": 23.8, "600 K": 24.6, "1000 K": 24.8}, "isochoric_specific_heat_at_298_K_J_per_g_K": 0.313, "mean_on_site_force_constant_N_per_m": {"Y": 78, "Mg": 68, "In": 91}, "rms_displacement_along_one_axis_at_298_K_Å": {"Y": 0.092, "Mg": 0.102, "In": 0.091}, "rms_displacement_along_one_axis_at_0_K_Å": {"Y": 0.042, "Mg": 0.06, "In": 0.039}, "rms_displacement_by_axis_at_298_K_Å": {"Y": {"c": 0.087, "perpendicular to c": 0.094}, "Mg": {"c": 0.107, "perpendicular to c": 0.1}, "In": {"c": 0.083, "perpendicular to c": 0.094}}}, "ground_state": {"method": "r²SCAN", "program": "dft", "energy_above_hull_meV_per_atom": 0, "magnetic_order": "none"}, "notes_on_the_results": {"notes": ["The zone's boundary is listed only where a wave doubles the cell. The softest mode there has 58% of its kinetic energy on In and 34% on Y, and moves the atoms mostly perpendicular to c. In moves furthest."]}, "run_times": {"this_property": ["r²SCAN single point (9 atoms, 576 k-points): 43 s on 4 vCPUs (AMD EPYC).", "r²SCAN single point, 39 runs: from 27 s (9 atoms, 576 k-points) to 3.1 min (36 atoms, 144 k-points) on 16 vCPUs, summing to 51 min.", "phonopy, phonon spectrum and thermal properties from given force constants (9 atoms): 2 s on 4 vCPUs (AMD EPYC).", "phonopy, phonon density of states from given force constants (9 atoms): 1 s on 4 vCPUs (AMD EPYC).", "phonopy, phonon dispersion from given force constants (9 atoms): 1 s on 4 vCPUs (AMD EPYC).", "Together these used 14 vCPU-hours."]}}